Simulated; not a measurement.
{"formula": "CsCrOsO6", "space_group": "P312", "property": "refractive index and optical absorption", "method": {"name": "r²SCAN by independent particles, moved to HSE06's gap, without excitons, local fields, phonons or spin–orbit coupling", "program": "dft", "known_error": "We have no test on magnets, and in our tests on 54 other crystals with direct gaps over 1.2 eV, it missed the refractive index measured below the gap by 3% on average."}, "notes": ["Spin–orbit coupling, which is left out, narrows the band gap by an estimated 0.07 eV, and may move the onsets by as much.", "HSE06 can hold up moments and open a false gap in a compound that is really a metal, as many with one d electron or a mixed valence are.", "The onsets share the error of HSE06's gap. In our tests on 44 magnetic insulators of 3d metals, HSE06 missed the measured gap, mostly an edge of absorption, by 0.7 eV on average, and was usually too wide.", "The remaining notes are on the crystal's structure and ground state.", "r²SCAN can choose the wrong magnetic order, or give one to a crystal that really has none."], "caution": "Some of these results are doubtful; see the notes after them.", "values": {"refractive_index_at_long_wavelengths": 2.74, "electronic_permittivity": 7.68, "refractive_index_at_589_nm": 2.22, "refractive_index_at_589_nm_by_polarisation": {"across c": 2.26, "along c": 2.2}, "birefringence_at_long_wavelengths": 0.953, "birefringence_at_589_nm": 1.035, "abbe_number": null, "onset_of_direct_absorption_at_1_per_μm_eV": 1.25, "onset_above_band_gap_eV": 0.05, "onset_of_direct_absorption_at_10_per_μm_eV": 1.65, "direct_absorption_at_589_nm_per_μm": 45, "efficiency_of_an_ideal_solar_cell_0.5_μm_thick_by_direct_absorption_percent": 31.1}, "structure": {"cell": {"a": 5.125, "c": 6.635}, "sites": [["Cs", "1a", 0, 0, 0], ["Cr", "1d", "1/3", "2/3", 0.5], ["Os", "1f", "2/3", "1/3", 0.5], ["O", "6l", 0.3974, 0.0084, 0.6577]], "relaxed_in": "r²SCAN", "starting_structure": "a calculated one from the Alexandria database"}, "ground_state": {"method": "r²SCAN", "program": "dft", "energy_above_hull_meV_per_atom": 108, "magnetic_order": "antiferromagnetic", "kind_of_order_is_decided_in_this_method": false}, "notes_on_the_results": {"notes": ["Every transition is moved up by 0.89 eV, which makes the least direct gap 1.24 eV, as in HSE06. The band gap in HSE06 is 1.20 eV, and without phonons nothing is absorbed between the two.", "The transition across r²SCAN's least direct gap is forbidden or nearly so: its Kane energy 2|p|²/m is under 0.01 eV. No transition at that point up to 3.0 eV higher has a mean Kane energy of 1 eV.", "The polarisations' onsets lie close together: their spread, from where one reaches 1 per μm to where all do, is 0.03 eV.", "Up to 8 eV, the mean ε₂, smoothed by 0.1 eV, has peaks of 15 at 1.9 eV, 5.4 at 4.6 eV, 3.9 at 6.3 eV and 2.9 at 7.4 eV.", "Light of 589 nm lies above the direct gap, so the index there is the real part of a complex one, which we haven't tested and which can change fast with the wavelength. The mean index doesn't rise from 656 nm to 486, where it is 3.31 and 1.35, so it has no Abbe number.", "The mean indices, the absorption, its onsets and the efficiency are from n and k averaged over the three principal polarisations, whose permittivities are the eigenvalues of the complex tensor. The electronic permittivity is the mean of those eigenvalues in the static limit, and so needn't be the mean index squared. At 589 nm the three polarisations have indices of 1.72, 2.20 and 2.75, and coefficients 4πk/λ of 65, 1.5 and 68 per μm. The calculated state has less symmetry than the space group, so the principal polarisations aren't those that the space group singles out, and this spectrum is that of one domain. A figure across c is from ε averaged over that plane. Where the polarisations differ much, a real film or powder can be far from their mean, depending on its grains' size and orientation. Strong transitions at lower photon energies push at least one polarisation's ε₁ near or below zero there. Local fields and those transitions' lifetimes would move and weaken that resonance, so the values at this wavelength are only rough.", "Sunlight (AM1.5G) offers 39.8 mA/cm² above the band gap of 1.20 eV, of which a film 500 nm thick on a mirror, with no reflection at its front, absorbs 37.2. With only the radiative loss of a perfect absorber with that gap, a film's efficiency would be 31.1%. That is as uncertain as the absorption near the edge.", "The shift exceeds the gap that it corrects, so the strength of the absorption near the edge is uncertain. Where that absorption is strong, the index is uncertain too, even at long wavelengths. In a magnet one shift for all transitions is crude, and those within an ion's own shell, which colour many such crystals, are missing. Its magnetic order, with its orbitals, has less symmetry than the given structure, and so adds to any difference between polarisations. Domains, or warmth, would average that part out. If p, d or f levels of Os form a band edge, spin–orbit coupling mixes them, which can brighten a weak or forbidden transition, though not one that parity forbids.", "The order of its spins splits polarisations that the given structure makes alike, so the spread of the onsets is unsure, and the birefringence may owe something to that order.", "The remaining notes are on the crystal's structure and ground state.", "The magnetic order is undecided, since the states that were compared may fill their orbitals differently.", "In its magnetic order, a distortion shifts atoms by up to 0.02 Å, which is averaged out in the structure that is given.", "The ground state's band edges weren't searched for again with spin–orbit coupling, so its gap with that may be too wide.", "Without a U, the gap in r²SCAN of a compound with moments on an open d shell can be several times too narrow."]}, "run_times": {"this_property": ["HSE06 single point with band energies (36 atoms, 15 k-points, bands at 9 k-points, spin-polarised): 2.0 min on 32 vCPUs (AMD EPYC).", "r²SCAN single point with independent-particle optics (36 atoms, 75 k-points, 312 bands, k·p interpolation between the k-points, spin-polarised): 4.9 min on 16 vCPUs (Intel Xeon).", "r²SCAN single point with independent-particle optics (36 atoms, 75 k-points, 1 k-point for the optics, 82 empty bands, spin-polarised): 3.5 min on 16 vCPUs (AMD EPYC).", "Together these used 3.3 vCPU-hours."]}}